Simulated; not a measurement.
{"formula": "Ca2N2Se", "space_group": "P-1", "property": "refractive index and optical absorption", "method": {"name": "r²SCAN by independent particles, moved to HSE06's gap, without excitons, local fields, phonons or spin–orbit coupling", "program": "dft", "known_error": "We have no test on magnets, and in our tests on 54 other crystals with direct gaps over 1.2 eV, it missed the refractive index measured below the gap by 3% on average."}, "notes": ["The onsets share the error of HSE06's gap. We have no test on such magnets, and in our tests on 44 magnetic insulators of 3d metals HSE06 missed the measured gap by 0.7 eV on average.", "The remaining notes are on the crystal's structure and ground state.", "Where the moments lie on non-metals, the gap in r²SCAN can be far narrower than a hybrid functional's.", "r²SCAN can choose the wrong magnetic order, or give one to a crystal that really has none."], "caution": "Some of these results are doubtful; see the notes after them.", "structure": {"cell": {"a": 4.012, "b": 6.845, "c": 7.146, "alpha": 78.82, "beta": 88.46, "gamma": 74.44}, "sites": [["Ca", "2i", 0.0577, 0.2789, 0.3682], ["Ca", "2i", 0.3272, 0.7374, 0.1178], ["N", "2i", 0.136, 0.4557, 0.9638], ["N", "2i", 0.4039, 0.5042, 0.4296], ["Se", "2i", 0.2886, 0.0021, 0.7418]], "relaxed_in": "r²SCAN", "starting_structure": "a calculated one from the Alexandria database"}, "values": {"refractive_index_at_long_wavelengths": 2.41, "electronic_permittivity": 5.82, "refractive_index_at_589_nm": 3.29, "refractive_index_at_589_nm_by_polarisation": {"at 20° from b": 2.57, "at 16° from c": 3.1, "at 19° from a": 4.15}, "birefringence_at_long_wavelengths": 0.461, "birefringence_at_589_nm": 1.585, "abbe_number": null, "onset_of_direct_absorption_at_1_per_μm_eV": 1.84, "onset_above_band_gap_eV": 0.14, "onset_of_direct_absorption_at_10_per_μm_eV": 2.1, "direct_absorption_at_589_nm_per_μm": 11, "efficiency_of_an_ideal_solar_cell_0.5_μm_thick_by_direct_absorption_percent": 23.9}, "ground_state": {"method": "r²SCAN", "program": "dft", "energy_above_hull_meV_per_atom": 45, "magnetic_order": "antiferromagnetic"}, "notes_on_the_results": {"notes": ["Every transition is moved up by 0.95 eV, which makes the least direct gap 1.80 eV, as in HSE06. The band gap in HSE06 is 1.71 eV, and without phonons nothing is absorbed between the two.", "The transition across r²SCAN's least direct gap is weak: its Kane energy 2|p|²/m is 0.05 eV, as a mean over polarisations. No transition at that point up to 3.0 eV higher has a mean Kane energy of 1 eV.", "Some polarisation reaches 1 per μm at 1.81 eV, and at 2.02 eV all of them do, a spread of 0.21 eV. The first polarisation lies at 34° from a and the last at 60° from b, 86° apart.", "Up to 9 eV, the mean ε₂, smoothed by 0.1 eV, has peaks of 7.5 at 2.4 eV, 5.1 at 6.1 eV and 6.5 at 8.0 eV.", "Light of 589 nm lies above the direct gap, so the index there is the real part of a complex one, which we haven't tested and which can change fast with the wavelength. The mean index doesn't rise from 656 nm to 486, where it is 3.00 and 2.53, so it has no Abbe number.", "The mean indices, the absorption, its onsets and the efficiency are from n and k averaged over the three principal polarisations, whose permittivities are the eigenvalues of the complex tensor. The electronic permittivity is the mean of those eigenvalues in the static limit, and so needn't be the mean index squared. At 589 nm the three polarisations have indices of 2.61, 3.15 and 4.10, and coefficients 4πk/λ of 3.9, 4.5 and 23 per μm. The principal polarisations aren't all linear here, so their indices differ from those of linear ones, which give the birefringence. The onsets that are given for single polarisations are for linear ones, which needn't be these. Where the polarisations differ much, a real film or powder can be far from their mean, depending on its grains' size and orientation.", "Sunlight (AM1.5G) offers 22.3 mA/cm² above the band gap of 1.71 eV, of which a film 500 nm thick on a mirror, with no reflection at its front, absorbs 18.5 by direct transitions. With only the radiative loss of a perfect absorber with that gap, a film's efficiency would be 23.9%. That is as uncertain as the absorption near the edge.", "The shift exceeds the gap that it corrects, so the strength of the absorption near the edge is uncertain. Where that absorption is strong, the index is uncertain too, even at long wavelengths. In a magnet one shift for all transitions is crude, and those within an ion's own shell, which colour many such crystals, are missing. Local fields, which are strong in a molecule or a molecular ion, would lower the index most along its bonds, and can halve the birefringence.", "The remaining notes are on the crystal's structure and ground state.", "The crystal's relaxation began in space group C2/c with 10 atoms in the primitive cell, and didn't keep that symmetry."]}, "run_times": {"this_property": ["HSE06 single point with band energies (20 atoms, 3×3×3 k-mesh, bands at 8 k-points, spin-polarised): 73 s on 16 vCPUs (AMD EPYC).", "r²SCAN single point with independent-particle optics, 2 runs (20 atoms, 120 k-points, spin-polarised): 44 s (1 k-point for the optics, 68 empty bands) and 29 min (113 empty bands, k·p interpolation between the k-points) on 16 vCPUs (AMD EPYC).", "Together these used 8.3 vCPU-hours."]}}